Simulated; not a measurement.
{"material": "amorphous SiO₂/largely crystalline HfO₂ with an oxide layer of Pa", "family": "dipole layers between amorphous silica and largely crystalline hafnia", "design": {"dopant": "Pa", "codopant": null, "share": 50}, "added_cations_1e14_per_cm2": {"Pa": 7.26}, "method": "Learned potentials made this structure. NEP89 quenched the two films, and PET-MAD relaxed them, and then, with every mass set to 25 u, melted the middle of the stack at 5000 K, held it at 3200 K for 4.5 ps, cooled it to 1400 K in 9 ps and then to 100 K, and relaxed it. r²SCAN at 500 eV (PAW, Γ point, dipole correction) then relaxed it for up to 12 steps, towards 0.12 eV/Å. Atoms tagged 0 stayed where the potentials put them, and those tagged 2 moved as one body. The undoped stacks' and crystalline oxides' values were calculated beforehand in the DFT code, with the same PAW files. A threshold shift is the vacuum step of a blank, which is the same stack with a layer of HfO₂, less this stack's.", "check_against_measurements": "This method missed its check: for six elements, differences between mean shifts were 0.32 V off, where 0.25 was allowed and predicting no change gives 0.44. That supports a large change's direction, and not its size. The other quantities are unchecked. No measured shift was compared for Pa.", "limits": "There is no silicon channel, gate metal or fixed charge, and the layer was put at the interface by hand. The potentials have no explicit long-range electrostatics. PET-MAD's energies favour large dipoles more than r²SCAN's do, so it probably exaggerates differences between layers. The slab's free faces can set its gap. The melt's height is fixed by an assumed volume for each oxide, which the added thickness mostly repeats.", "note": "This is one small glass. Its step scatters from glass to glass by 0.6 to 1.2 V, depending on the layer, so only the mean of many is a prediction. A state's shares are as the DFT code divides it among the atoms, and another division would give other shares.", "zero_of_the_shifts": "The blank only adds HfO₂ to HfO₂, which should shift nothing, yet its vacuum step lies 0.26 ± 0.05 V from that of the stack with no layer, for an unknown cause. So the zero of these shifts is unsure by about that much, and those from the blank were mostly more negative than the measured ones.", "threshold_shift_of_all_cells_V": {"mean": -0.263, "standard_error": 0.056, "cells": 127, "mean_from_the_stack_with_no_layer": 0.001}, "r2SCAN": {"vacuum_step_hafnia_less_silica_eV": -0.964, "slab_gap_eV": 2.673, "highest_filled_state_shares": {"Si": 0.01, "O": 0.94, "Hf": 0.03, "Pa": 0.02}, "lowest_empty_state_shares": {"Si": 0.0, "O": 0.09, "Hf": 0.0, "Pa": 0.9}, "threshold_shift_V": -0.637, "largest_force_left_eV_per_angstrom": 2.009, "dopants": {"Pa": {"effective_coordination_number": 5.2, "oxygen_bond_angstrom": 2.182, "share_of_its_oxygens_on_Si": 0.39, "share_of_its_oxygens_on_Hf": 0.47}}, "Si_O_Si_bridges": 39, "oxygens_on_one_Si": 18, "O_O_bonds": 0}, "structure_from_the_learned_potentials": {"cell_angstrom": [10.5, 10.5, 30.0], "elements": "Si Si Si Si O Si O O O O O O O O Si O Si O O O O Si Si O Si O Si Si O Si O Si O O Si O O Si Si O Si O O O Si O Si O O O O O O O O Si O O O Si O O O O O O Si O O O Si O O O O Hf Hf Hf O O Hf O Hf O Hf O O Hf O O Hf Hf O O Hf Hf O O Hf Hf O O O O Hf O O Hf O Hf O O Hf O O O O O O O Hf O O O O Hf Hf O O O O O Hf Hf O O O O O O O O Hf Hf O O O O Pa O O O Pa Pa O Pa O O Pa O Pa O O O O O O Pa O O Pa O", "tags": "1011010101001010100110011001000000101001000111001101111100101101010111101222222221111221111221211111112211122121212122121112112122111222121222221111111111111111111111111111", "positions_angstrom": [[6.811, 7.467, 15.508], [0.029, 0.477, 6.371], [5.177, 3.374, 12.549], [2.533, 1.882, 10.173], [0.359, 4.674, 5.732], [1.627, 4.599, 11.363], [9.82, 3.483, 7.754], [7.463, 0.281, 17.019], [0.684, 6.24, 7.942], [8.804, 8.429, 12.195], [0.181, 1.954, 5.72], [3.672, 9.9, 8.024], [10.26, 7.285, 10.43], [10.15, 7.222, 5.743], [5.127, 2.671, 9.482], [7.643, 7.976, 5.821], [10.37, 6.079, 9.346], [6.54, 6.491, 7.619], [8.519, 3.264, 5.451], [5.754, 9.916, 9.87], [5.69, 8.283, 18.879], [5.299, 6.483, 8.631], [2.772, 0.63, 7.422], [2.788, 8.182, 14.881], [6.961, 0.487, 10.144], [7.267, 3.893, 7.674], [9.726, 9.904, 8.892], [4.165, 1.631, 14.58], [4.418, 3.445, 8.123], [9.18, 8.419, 6.248], [9.658, 9.838, 5.572], [4.358, 3.107, 6.552], [4.987, 6.878, 5.54], [2.139, 1.494, 8.65], [10.301, 7.855, 11.992], [1.559, 10.446, 6.58], [4.111, 0.007, 14.73], [0.732, 6.16, 6.312], [6.57, 6.749, 6.031], [4.832, 7.807, 9.403], [3.713, 6.039, 6.203], [9.44, 8.628, 7.867], [3.912, 6.239, 7.807], [6.485, 1.784, 9.249], [4.311, 9.316, 9.406], [0.318, 6.903, 13.199], [8.556, 4.02, 8.628], [9.779, 0.637, 7.816], [3.918, 8.872, 16.997], [0.52, 4.892, 10.207], [2.232, 6.563, 5.81], [2.468, 3.394, 10.652], [5.93, 5.567, 9.796], [2.597, 5.894, 11.585], [8.293, 3.456, 10.103], [1.621, 9.856, 10.872], [7.074, 5.351, 5.38], [8.817, 5.601, 8.951], [6.717, 3.615, 13.056], [9.993, 3.36, 6.143], [0.989, 8.995, 12.058], [1.747, 0.931, 11.212], [3.708, 4.437, 5.855], [0.608, 9.712, 9.623], [3.584, 1.677, 6.463], [4.113, 1.537, 10.043], [7.146, 3.866, 6.049], [4.416, 2.027, 13.003], [3.09, 9.344, 10.467], [8.381, 10.276, 9.734], [3.177, 9.55, 15.704], [5.812, 2.971, 5.819], [0.636, 2.782, 20.431], [0.633, 6.645, 24.567], [7.636, 6.645, 24.56], [4.136, 0.026, 23.089], [5.885, 2.691, 24.19], [7.635, 0.028, 23.091], [5.885, 4.161, 22.797], [9.388, 6.69, 22.604], [9.384, 2.69, 24.196], [4.143, 2.844, 20.756], [4.063, 9.474, 19.061], [9.127, 2.96, 18.842], [0.625, 9.492, 19.41], [5.887, 6.689, 22.604], [9.386, 4.162, 22.805], [4.204, 4.293, 19.261], [2.252, 8.264, 18.881], [2.584, 5.621, 18.865], [6.088, 1.67, 17.251], [7.636, 5.276, 23.086], [7.631, 3.838, 24.617], [9.36, 3.766, 15.007], [0.636, 5.278, 23.092], [7.584, 4.254, 19.297], [0.644, 5.536, 20.779], [0.618, 8.081, 20.865], [2.277, 1.661, 17.011], [2.407, 1.711, 20.479], [2.189, 0.383, 18.907], [4.094, 5.539, 20.936], [2.382, 1.442, 22.607], [2.384, 9.414, 22.806], [9.308, 1.634, 20.451], [0.652, 0.301, 21.0], [4.203, 1.148, 17.304], [0.633, 0.028, 23.092], [5.887, 1.438, 22.606], [5.86, 6.982, 20.46], [2.382, 6.692, 22.608], [0.958, 5.794, 16.731], [4.135, 5.277, 23.088], [7.64, 6.075, 15.134], [4.137, 6.643, 24.562], [5.536, 2.269, 15.3], [9.384, 9.413, 22.8], [4.136, 3.836, 24.615], [4.073, 0.275, 20.864], [5.886, 9.41, 22.8], [5.886, 1.592, 20.562], [7.633, 0.331, 20.939], [7.674, 5.534, 20.953], [0.635, 1.396, 24.567], [5.853, 0.312, 18.978], [9.408, 6.88, 20.422], [2.385, 2.69, 24.192], [9.51, 0.239, 18.99], [7.634, 9.087, 24.617], [0.632, 9.088, 24.618], [2.63, 2.989, 18.747], [1.867, 10.367, 16.192], [2.344, 6.924, 20.5], [2.384, 7.941, 24.194], [4.136, 9.085, 24.616], [0.636, 3.838, 24.62], [6.403, 6.741, 12.311], [7.636, 1.396, 24.566], [4.059, 8.085, 20.661], [4.134, 1.394, 24.561], [2.385, 4.163, 22.803], [9.385, 1.441, 22.61], [5.886, 7.939, 24.19], [9.384, 7.94, 24.19], [1.003, 4.117, 12.755], [4.564, 4.686, 13.312], [6.921, 8.685, 14.445], [7.666, 8.021, 20.438], [10.395, 5.126, 14.343], [2.582, 5.665, 14.676], [7.569, 2.85, 20.776], [7.348, 7.943, 16.925], [7.411, 5.085, 11.299], [6.695, 8.846, 12.384], [2.902, 2.366, 15.23], [3.616, 6.832, 13.232], [5.861, 2.916, 18.907], [4.255, 4.806, 16.962], [6.139, 4.516, 15.299], [8.922, 5.217, 12.528], [0.508, 4.199, 18.658], [5.266, 6.773, 15.311], [6.976, 0.456, 11.763], [7.034, 3.698, 16.9], [5.345, 3.491, 10.911], [9.206, 5.516, 18.874], [0.697, 2.95, 17.083], [7.684, 9.351, 18.561], [5.897, 5.512, 19.063], [9.645, 8.196, 18.783], [2.908, 6.443, 16.671], [4.555, 8.551, 12.616]]}, "structure_after_r2SCAN": {"cell_angstrom": [10.5, 10.5, 30.0], "elements": "Si Si Si Si O Si O O O O O O O O Si O Si O O O O Si Si O Si O Si Si O Si O Si O O Si O O Si Si O Si O O O Si O Si O O O O O O O O Si O O O Si O O O O O O Si O O O Si O O O O Hf Hf Hf O O Hf O Hf O Hf O O Hf O O Hf Hf O O Hf Hf O O Hf Hf O O O O Hf O O Hf O Hf O O Hf O O O O O O O Hf O O O O Hf Hf O O O O O Hf Hf O O O O O O O O Hf Hf O O O O Pa O O O Pa Pa O Pa O O Pa O Pa O O O O O O Pa O O Pa O", "tags": "1011010101001010100110011001000000101001000111001101111100101101010111101222222221111221111221211111112211122121212122121112112122111222121222221111111111111111111111111111", "positions_angstrom": [[6.238, 7.878, 15.412], [0.029, 0.477, 6.371], [5.031, 3.658, 12.391], [2.53, 1.843, 10.187], [0.359, 4.674, 5.732], [1.53, 4.566, 11.293], [9.82, 3.483, 7.754], [6.866, 0.713, 16.913], [0.684, 6.24, 7.942], [9.114, 8.935, 12.378], [0.181, 1.954, 5.72], [3.672, 9.9, 8.024], [10.128, 7.238, 10.522], [10.15, 7.222, 5.743], [5.105, 2.669, 9.436], [7.643, 7.976, 5.821], [10.351, 6.102, 9.351], [6.54, 6.491, 7.619], [8.519, 3.264, 5.451], [5.784, 9.971, 9.882], [5.067, 8.637, 18.764], [5.299, 6.483, 8.631], [2.772, 0.63, 7.422], [2.478, 8.489, 14.693], [6.97, 0.583, 10.047], [7.267, 3.893, 7.674], [9.726, 9.904, 8.892], [3.718, 2.072, 14.433], [4.418, 3.445, 8.123], [9.18, 8.419, 6.248], [9.658, 9.838, 5.572], [4.358, 3.107, 6.552], [4.987, 6.878, 5.54], [2.139, 1.494, 8.65], [10.313, 7.886, 12.072], [1.559, 10.446, 6.58], [3.7, 0.425, 14.544], [0.732, 6.16, 6.312], [6.57, 6.749, 6.031], [4.896, 7.859, 9.305], [3.713, 6.039, 6.203], [9.44, 8.628, 7.867], [3.912, 6.239, 7.807], [6.456, 1.809, 9.104], [4.372, 9.343, 9.383], [0.08, 6.833, 13.265], [8.556, 4.02, 8.628], [9.779, 0.637, 7.816], [3.409, 9.28, 16.83], [0.434, 4.83, 10.136], [2.232, 6.563, 5.81], [2.399, 3.362, 10.639], [5.923, 5.585, 9.802], [2.397, 5.914, 11.477], [8.293, 3.424, 10.079], [1.685, 9.777, 10.869], [7.074, 5.351, 5.38], [8.817, 5.601, 8.951], [6.582, 3.694, 12.978], [9.993, 3.36, 6.143], [1.278, 8.724, 12.025], [1.777, 0.854, 11.232], [3.708, 4.437, 5.855], [0.566, 9.665, 9.702], [3.584, 1.677, 6.463], [4.115, 1.533, 10.045], [7.146, 3.866, 6.049], [4.062, 2.472, 12.87], [3.159, 9.325, 10.448], [8.361, 10.276, 9.703], [2.756, 9.921, 15.475], [5.812, 2.971, 5.819], [-0.012, 3.071, 20.223], [-0.035, 6.895, 24.326], [6.969, 6.894, 24.319], [3.468, 0.276, 22.848], [5.218, 2.94, 23.949], [6.968, 0.278, 22.85], [5.218, 4.411, 22.556], [8.72, 6.939, 22.363], [8.717, 2.94, 23.956], [3.46, 3.1, 20.496], [3.419, 9.746, 18.927], [8.572, 3.292, 18.616], [-0.01, 9.768, 19.168], [5.219, 6.938, 22.363], [8.718, 4.411, 22.565], [3.53, 4.606, 19.014], [1.636, 8.556, 18.636], [1.825, 5.926, 18.65], [5.476, 2.084, 17.067], [6.968, 5.526, 22.846], [6.964, 4.088, 24.376], [8.706, 4.3, 15.055], [-0.032, 5.528, 22.852], [6.964, 4.563, 19.093], [-0.03, 5.798, 20.539], [-0.02, 8.359, 20.629], [1.66, 2.015, 16.726], [1.737, 1.975, 20.246], [1.565, 0.689, 18.62], [3.408, 5.804, 20.7], [1.714, 1.691, 22.366], [1.717, 9.664, 22.565], [8.688, 1.936, 20.221], [0.026, 0.569, 20.754], [3.57, 1.68, 16.973], [-0.034, 0.278, 22.852], [5.22, 1.688, 22.366], [5.232, 7.266, 20.267], [1.714, 6.942, 22.368], [0.468, 6.075, 16.259], [3.468, 5.526, 22.847], [7.292, 6.715, 14.822], [3.47, 6.893, 24.322], [5.079, 2.768, 15.13], [8.717, 9.662, 22.56], [3.469, 4.085, 24.374], [3.402, 0.536, 20.653], [5.219, 9.66, 22.559], [5.216, 1.904, 20.33], [6.963, 0.586, 20.626], [7.044, 5.821, 20.723], [-0.033, 1.645, 24.327], [5.106, 0.67, 18.722], [8.748, 7.179, 20.201], [1.718, 2.94, 23.952], [8.912, 0.567, 18.757], [6.966, 9.336, 24.376], [-0.035, 9.338, 24.377], [1.895, 3.291, 18.526], [1.39, 10.716, 15.838], [1.683, 7.202, 20.28], [1.716, 8.19, 23.953], [3.468, 9.335, 24.376], [-0.032, 4.088, 24.379], [7.332, 7.238, 11.537], [6.968, 1.645, 24.325], [3.39, 8.343, 20.478], [3.467, 1.644, 24.321], [1.718, 4.412, 22.563], [8.717, 1.691, 22.369], [5.218, 8.188, 23.949], [8.717, 8.189, 23.949], [0.893, 4.105, 12.705], [4.671, 5.168, 12.924], [6.413, 9.134, 14.395], [7.024, 8.314, 20.277], [10.492, 4.993, 14.465], [2.343, 5.853, 14.512], [6.94, 3.113, 20.505], [6.721, 8.33, 16.851], [7.51, 5.136, 11.219], [6.938, 9.111, 12.327], [2.336, 2.738, 14.919], [3.285, 7.062, 13.101], [5.214, 3.273, 18.715], [3.528, 5.159, 16.992], [6.446, 4.769, 14.935], [8.908, 5.024, 12.574], [-0.116, 4.504, 18.466], [4.844, 6.975, 15.22], [7.009, 0.707, 11.656], [6.586, 4.055, 16.83], [5.349, 3.526, 10.799], [8.605, 5.82, 18.627], [0.176, 3.45, 16.621], [7.026, 9.742, 18.459], [5.263, 5.817, 18.88], [8.963, 8.53, 18.61], [2.519, 6.744, 16.525], [4.799, 8.176, 12.4]]}, "run_times": ["melt and quench of 2 cells with the learned potential PET-MAD, 64 runs (172 atoms): 2,159 to 5,336 s each on 4 vCPUs (AMD EPYC, Intel Xeon).", "r²SCAN relaxation, 128 runs (172 atoms): 265 to 5,356 s each on 16 vCPUs (AMD EPYC, Intel Xeon).", "HSE06 single point, 4 runs (172 atoms): 489 to 1,378 s each on 16 vCPUs (AMD EPYC, Intel Xeon)."]}